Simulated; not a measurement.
{"formula": "Cs3Cd2InBr8", "space_group": "P-3m1", "property": "electric field gradients and quadrupole couplings", "method": {"name": "r²SCAN+rVV10", "program": "dft", "known_error": "In our tests on 74 crystals, 83 quadrupole couplings of various elements lay typically 10% from the measured ones, and within 25% four times in five, though small ones can be far off."}, "notes": ["The gradients are for atoms at rest. Vzz is the tensor's principal value of largest size. A coupling is the size of eQVzz/h, for the isotope's tabulated quadrupole moment Q (Stone, IAEA, INDC(NDS)-0833, 2021). A site's number counts its element's sites in the structure's order.", "Spin–orbit coupling is left out, which can move the gradients at and beside In. In our tests it moved some heavy elements' by next to nothing, and Bi's in Bi₂Se₃ by over half.", "The remaining notes are on the crystal's structure and ground state.", "The gap of a halide in r²SCAN+rVV10 is typically 25 to 35% too narrow, by our tests."], "structure": {"cell": {"a": 7.9, "c": 10.324}, "sites": [["Cs", "1a", 0, 0, 0], ["Cs", "2d", "1/3", "2/3", 0.4001], ["Cd", "2d", "1/3", "2/3", 0.8229], ["In", "1b", 0, 0, 0.5], ["Br", "2d", "1/3", "2/3", 0.0674], ["Br", "6i", 0.1655, 0.8345, 0.7007]], "relaxed_in": "r²SCAN+rVV10", "starting_structure": "a calculated one from the Alexandria database"}, "values": {"sites": {"Cs1": {"Vzz_1e21_V_per_m2": -5.65, "asymmetry": 0.0, "isotope": "133Cs", "quadrupole_coupling_size_MHz": 0.468, "highest_NQR_line_MHz": 0.1}, "Cs2": {"Vzz_1e21_V_per_m2": -4.82, "asymmetry": 0.0, "isotope": "133Cs", "quadrupole_coupling_size_MHz": 0.4, "highest_NQR_line_MHz": 0.086}, "Cd": {"Vzz_1e21_V_per_m2": -7.57, "asymmetry": 0.0}, "In": {"Vzz_1e21_V_per_m2": -2.36, "asymmetry": 0.0, "isotope": "115In", "quadrupole_coupling_size_MHz": 44.0, "highest_NQR_line_MHz": 7.33}, "Br1": {"Vzz_1e21_V_per_m2": 26.7, "asymmetry": 0.0, "Vzz_axis": "along c (towards a neighbouring Cd)", "isotope": "79Br", "quadrupole_coupling_size_MHz": 200, "highest_NQR_line_MHz": 99.8}, "Br2": {"Vzz_1e21_V_per_m2": 21.5, "asymmetry": 0.06, "Vzz_axis": "towards a neighbouring Cd", "isotope": "79Br", "quadrupole_coupling_size_MHz": 161, "highest_NQR_line_MHz": 80.3}}}, "ground_state": {"method": "r²SCAN+rVV10", "program": "dft", "energy_above_hull_meV_per_atom": 79, "magnetic_order": "none"}, "notes_on_the_results": {"notes": ["By Löwdin's projections, Br1's p orbital along the axis of Vzz holds 1.72 electrons, and the two across it 1.94 each on average; Br2's p orbital along the axis of Vzz holds 1.74 electrons, and the two across it 1.89 each on average. These counts move charge from anions to cations, so they compare only between sites with like neighbours, and to about 0.03 electron. In our tests such counts followed large changes of a gradient, but not always those of about 10%."]}, "run_times": {"this_property": ["r²SCAN+rVV10 single point with electric field gradients (14 atoms, 100 k-points): 47 s on 4 vCPUs (Intel Xeon).", "r²SCAN+rVV10 single point (14 atoms, 100 k-points): 46 s on 4 vCPUs (Intel Xeon).", "Together these used 6.2 vCPU-minutes."]}}